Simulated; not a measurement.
{"formula": "Nb3Cu4Si4", "space_group": "Immm", "property": "orbital make-up of the electronic states", "method": {"name": "r²SCAN, with Löwdin's projections of the states", "program": "our DFT code", "known_error": "In our tests on 61 crystals, our DFT code and VASP agreed within 0.05 eV on a centre and 1 point on a share nine times in ten, but another choice of orbitals often changes a share by 10 to 60% of itself, and typically moves a centre by 0.1 eV, or by 0.3 for an early metal's d and 0.7 for a metal's p."}, "notes": ["Our DFT code projects the states on free atoms' orbitals, made orthogonal by Löwdin's method, and our own script averages over energy, so counts and shares are approximate.", "A shell's centre is the mean energy of the middle 80% of its filled states, over all its element's atoms, and its marks are the means around their 10% and 90% points. Its count includes its share of the bonds, so a formally empty shell has one too.", "Energies are from the Fermi level, and states are counted down to −12 eV, or −17 for Nb 4d and Si 3p. A shell may have gaps between its marks, so its centre is a mean and needn't be a level. Weight in a distant band can pull a mark far out, and the centre too.", "Densities of states are of both spins, and are converged to about 5%, except beside narrow peaks and in dips. Those at the Fermi level are averaged over about 0.1 eV, so beside a steep edge they take in its tail.", "The rest of the states lies in shells that aren't named, such as most elements' outer s, or in no orbital, as between the atoms. Most metals' empty p shells aren't projected on, so their neighbours' counts and shares take in part of that weight."], "structure": {"cell": {"a": 3.713, "b": 6.421, "c": 12.651}, "sites": [["Nb", "2a", 0, 0, 0], ["Nb", "4j", 0.5, 0, 0.3828], ["Cu", "8l", 0, 0.308, 0.3286], ["Si", "4h", 0, 0.1928, 0.5], ["Si", "4i", 0, 0, 0.2206]], "relaxed_in": "r²SCAN", "starting_structure": "a calculated one from the Alexandria database"}, "values": {"filled_shells": {"Nb 4d": {"electrons_per_atom": 4.6, "centre_eV": -2.69, "lower_mark_eV": -7.0, "upper_mark_eV": -0.5}, "Cu 3d": {"electrons_per_atom": 9.7, "centre_eV": -4.39, "lower_mark_eV": -5.7, "upper_mark_eV": -2.9}, "Si 3p": {"electrons_per_atom": 3.1, "centre_eV": -4.35, "lower_mark_eV": -7.3, "upper_mark_eV": -1.6}}, "states_at_the_fermi_level_per_eV_per_atom": 0.34, "mean_states_per_eV_per_atom_in_ranges_from_the_fermi_level": {"−1.5 to 0 eV": 0.41, "−0.3 to 0 eV": 0.37, "0 to 0.3 eV": 0.35, "0 to 1.5 eV": 0.39}, "shares_at_the_fermi_level_percent": {"Nb 4d": 72, "Si 3p": 10, "Cu 3d": 9, "the rest": 9}, "states_at_the_fermi_level_per_eV_per_atom_of_its_element": {"Nb 4d": 0.88, "Cu 3d": 0.081, "Si 3p": 0.093}}, "ground_state": {"method": "r²SCAN", "program": "our DFT code", "energy_above_hull_meV_per_atom": 97, "magnetic_order": "none"}, "notes_on_the_results": {"notes": ["Within 1.5 eV of the Fermi level the density of states, per eV and atom and averaged over about 0.1 eV, is highest (0.67) at −0.70 eV. It stays above half of that from −0.97 to −0.38 eV. Within 1.5 eV of the Fermi level it is lowest (0.27) at +0.45 eV."]}, "run_times": {"this_property": ["Our DFT code, r²SCAN single point with density of states (11 atoms, 10×10×10 k-mesh, 18×18×18 k-mesh for the density of states): 45 s on 16 vCPUs (AMD EPYC)."]}}